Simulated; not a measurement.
{"material": "LaScO₃/CaZrO₃ on LaScO₃(001)", "family": "junctions of perovskite oxides", "design": {"substrate": "LaScO3", "face": "001", "first": "LaScO3", "second": "CaZrO3"}, "junction": "LaScO₃/CaZrO₃ on LaScO₃(001)", "structure": "perovskite", "substrate": "LaScO₃", "face": "(001)", "method": {"program": "dft", "version": "0.2.0 for most permittivities and relaxations of superlattices", "settings": "PAW at 520 eV. Each layer is relaxed in r²SCAN as a strained bulk crystal. Its band edges are those of a dielectric-dependent hybrid, which is PBE0 with its share of exact exchange set once to the inverse of the layer's electronic permittivity in r²SCAN. r²SCAN adds the shifts from a finer k-mesh and from spin–orbit coupling. The potentials at the atoms of an r²SCAN superlattice line up the two layers, whose middles are held while the interfaces relax, and the barriers are the mean of its two interfaces'."}, "check_against_measurements": {"summary": "The barrier for holes was compared with five measured junctions (Schafranek et al., 2011; Treske et al., 2015; Baniecki et al., 2017; Kim et al., 2019; Hoffmann et al., 2026), which are too few for a verdict. Two of the five are photoemission values that their authors think 0.3 and 0.4 eV too small, and two more junctions were left out since laboratories disagree. Its mean error was 0.58 eV in a value, more than the measured values' mean size of 0.34 eV, and 0.43 eV in a change between two junctions, which beats predicting no change (0.73 eV) only through one of the five. Two barriers calculated as 1.1 eV were measured as 0.16 and 0.30 eV, and one calculated as −0.54 eV as 0.15 eV. HSE06, which hadn't been chosen beforehand, did better on the same five, with 0.37 eV in a value and 0.16 eV in a change. The barrier for electrons did worse than predicting no change, with a mean error of 1.2 eV on six junctions, whose values were derived from valence offsets and gaps, or from tunnelling fits that their authors call underestimates (Kim et al., 2017 and 2019; Cho et al., 2021). Alloys and the gaps are unchecked.", "properties": {"barrier for holes": {"bar": "missed, with too few cases, an error in a change of 0.43 eV, against a bar of 0.35 and 0.73 for predicting no change, and an error in a value of 0.58 eV, against a bar of 0.17", "least_change_taken_as_resolved": "0.75 eV"}}, "failed": {"barrier for electrons": "an error in a change of 0.83 eV, against a bar of 0.13 and 0.27 for predicting no change"}}, "warnings": "An alloy is one small ordered cell, the interfaces are undoped, and the atoms don't vibrate. Whether a layer could be grown, or would relax its strain, separate or take another structure, is untested. Each bulk layer keeps a centre of inversion, so a ferroelectric is calculated unpolarised. The superlattice's free planes can polarise. In five junctions with a titanate, barring their moves in the plane changed the r²SCAN line-up by up to 0.05 eV. Relaxed in the DFT code's r²SCAN, eleven alloys' lattice constants lay from 0.1% below to 0.8% above the interpolated ones, so an alloy's strains can be out by that much. Two B cations in equal amounts are in rock-salt order, whose gap may be far from a random alloy's. The layers share an AO plane at one interface and a BO₂ plane at the other, and the barriers are the mean of the two. Those planes leave no charge even where the cations' valences differ, so any electron gas is left out.", "definitions": "The barrier for electrons is the second layer's conduction edge less the first's, and that for holes is the first's valence edge less the second's. Of the four methods, the last is the result, and the only one that the check against measurements speaks of. The substrate only sets the lattice in the plane. Strain is positive under tension, against a lattice that in an alloy is interpolated linearly between calculated ones.", "barriers_from_the_first_layer_into_the_second_eV": {"r²SCAN": {"electrons": -0.367, "holes": 0.363}, "HSE06": {"electrons": -0.676, "holes": 0.393}, "dielectric-dependent hybrid": {"electrons": -0.573, "holes": 0.502}, "that hybrid with spin–orbit coupling": {"electrons": -0.583, "holes": 0.505}}, "calculated_alignment": "staggered (type II)", "layers": [{"material": "LaScO₃", "is_an_ordered_model_of_an_alloy": false, "strains_along_the_cell_vectors_in_the_plane_percent": [0.0, 0.0], "principal_strains_in_the_plane_percent": [0.0, 0.0], "strain_along_the_growth_percent": -0.12, "mean_bonds_A": {"Sc–O": 2.104}, "mean_B_O_B_angles_degrees": {"in the plane": 149.3, "across the plane": 147.5}, "electronic_permittivity_r2scan": 4.64, "share_of_exact_exchange": 0.216, "orbitals_of_the_edges_r2scan": {"valence": {"O 2p": 0.96, "La 5p": 0.011, "La 5d": 0.019, "La 4f": 0.006}, "conduction": {"O 2p": 0.022, "Sc 3d": 0.63, "La 5d": 0.099, "La 4f": 0.249}}, "gap_eV": {"r²SCAN": 4.437, "HSE06": 5.776, "dielectric-dependent hybrid": 6.172, "that hybrid with spin–orbit coupling": 6.168}, "structure_before_relaxing_A": {"symbols": ["O", "O", "O", "O", "O", "O", "O", "O", "O", "O", "O", "O", "Sc", "Sc", "Sc", "Sc", "La", "La", "La", "La"], "cell": [[5.733, 0.0, 0.0], [0.0, 5.733, 0.0], [0.0, 0.0, 8.107]], "positions": [[1.289925, 1.576575, -0.202692], [4.156425, 1.289925, 0.202692], [1.576575, 4.443075, -0.202692], [4.443075, 4.156425, 0.202692], [0.286626, 0.0, 2.02675], [2.579874, 2.8665, 2.02675], [1.289925, 1.576575, 4.256192], [4.156425, 1.289925, 3.850808], [1.576575, 4.443075, 4.256192], [4.443075, 4.156425, 3.850808], [-0.286626, 0.0, 6.08025], [3.153126, 2.8665, 6.08025], [0.0, 0.0, 0.0], [2.8665, 2.8665, 0.0], [0.0, 0.0, 4.0535], [2.8665, 2.8665, 4.0535], [2.8665, 0.0, 2.02675], [0.0, 2.8665, 2.02675], [2.8665, 0.0, 6.08025], [0.0, 2.8665, 6.08025]]}, "structure_after_relaxing_A": {"symbols": ["O", "O", "O", "O", "O", "O", "O", "O", "O", "O", "O", "O", "Sc", "Sc", "Sc", "Sc", "La", "La", "La", "La"], "cell": [[5.733, 0.0, 0.0], [0.0, 5.733, 0.0], [0.0, 0.0, 8.097501]], "positions": [[1.182107, 1.69116, 7.6738], [4.048607, 1.17534, 0.423701], [1.684393, 4.55766, 7.6738], [4.550893, 4.04184, 0.423701], [0.56364, 0.175148, 2.024375], [2.30286, 3.041648, 2.024375], [1.182107, 1.69116, 4.472452], [4.048607, 1.17534, 3.625049], [1.684393, 4.55766, 4.472452], [4.550893, 4.04184, 3.625049], [5.16936, -0.175148, 6.073126], [3.43014, 2.691352, 6.073126], [0.0, 0.0, -0.0], [2.8665, 2.8665, -0.0], [0.0, 0.0, 4.048751], [2.8665, 2.8665, 4.048751], [2.921745, -0.229547, 2.024375], [-0.055245, 2.636953, 2.024375], [2.811255, 0.229547, 6.073126], [0.055245, 3.096047, 6.073126]]}}, {"material": "CaZrO₃", "is_an_ordered_model_of_an_alloy": false, "strains_along_the_cell_vectors_in_the_plane_percent": [1.09, 1.09], "principal_strains_in_the_plane_percent": [1.09, 1.09], "strain_along_the_growth_percent": -0.67, "mean_bonds_A": {"Zr–O": 2.108}, "mean_B_O_B_angles_degrees": {"in the plane": 147.3, "across the plane": 143.4}, "electronic_permittivity_r2scan": 4.26, "share_of_exact_exchange": 0.235, "orbitals_of_the_edges_r2scan": {"valence": {"O 2p": 0.99, "Zr 4p": 0.009}, "conduction": {"O 2p": 0.029, "Zr 4d": 0.971}}, "gap_eV": {"r²SCAN": 4.433, "HSE06": 5.492, "dielectric-dependent hybrid": 6.1, "that hybrid with spin–orbit coupling": 6.09}, "structure_before_relaxing_A": {"symbols": ["O", "O", "O", "O", "O", "O", "O", "O", "O", "O", "O", "O", "Zr", "Zr", "Zr", "Zr", "Ca", "Ca", "Ca", "Ca"], "cell": [[5.733, 0.0, 0.0], [0.0, 5.733, 0.0], [0.0, 0.0, 7.967847]], "positions": [[1.289925, 1.576575, -0.199196], [4.156425, 1.289925, 0.199196], [1.576575, 4.443075, -0.199196], [4.443075, 4.156425, 0.199196], [0.28665, 0.0, 1.991962], [2.57985, 2.8665, 1.991962], [1.289925, 1.576575, 4.18312], [4.156425, 1.289925, 3.784727], [1.576575, 4.443075, 4.18312], [4.443075, 4.156425, 3.784727], [-0.28665, 0.0, 5.975885], [3.15315, 2.8665, 5.975885], [0.0, 0.0, 0.0], [2.8665, 2.8665, 0.0], [0.0, 0.0, 3.983924], [2.8665, 2.8665, 3.983924], [2.8665, 0.0, 1.991962], [0.0, 2.8665, 1.991962], [2.8665, 0.0, 5.975885], [0.0, 2.8665, 5.975885]]}, "structure_after_relaxing_A": {"symbols": ["O", "O", "O", "O", "O", "O", "O", "O", "O", "O", "O", "O", "Zr", "Zr", "Zr", "Zr", "Ca", "Ca", "Ca", "Ca"], "cell": [[5.733, 0.0, 0.0], [0.0, 5.733, 0.0], [0.0, 0.0, 7.966649]], "positions": [[1.154489, 1.711788, 7.520115], [4.020989, 1.154712, 0.446534], [1.712011, 4.578288, 7.520115], [4.578511, 4.021212, 0.446534], [0.614869, 0.233854, 1.991662], [2.251631, 3.100354, 1.991662], [1.154489, 1.711788, 4.429858], [4.020989, 1.154712, 3.53679], [1.712011, 4.578288, 4.429858], [4.578511, 4.021212, 3.53679], [5.118131, -0.233854, 5.974987], [3.481369, 2.632646, 5.974987], [0.0, -0.0, -0.0], [2.8665, 2.8665, -0.0], [0.0, 0.0, 3.983324], [2.8665, 2.8665, 3.983324], [2.927434, -0.26001, 1.991662], [-0.060934, 2.60649, 1.991662], [2.805566, 0.26001, 5.974987], [0.060934, 3.12651, 5.974987]]}}], "superlattice": {"thicknesses_A": {"CaZrO₃": 21.9, "LaScO₃": 26.3}, "atoms_held": [1, 3, 6, 8, 11, 14, 17, 20, 23, 26, 29, 31, 34, 36, 39, 42, 45, 48, 51, 53, 56, 59, 63, 66, 70, 73, 76, 79, 82, 85, 89, 92, 95, 98, 102, 105, 108, 111, 115, 118], "structure_before_relaxing_A": {"symbols": ["O", "O", "O", "O", "O", "O", "O", "O", "O", "O", "O", "O", "O", "O", "O", "O", "O", "O", "O", "O", "O", "O", "O", "O", "O", "O", "O", "O", "O", "O", "O", "O", "O", "Zr", "Zr", "Zr", "Zr", "Zr", "Zr", "Zr", "Zr", "Zr", "Zr", "Zr", "Ca", "Ca", "Ca", "Ca", "Ca", "Ca", "Ca", "Ca", "Ca", "Ca", "Ca", "O", "O", "O", "O", "O", "O", "O", "O", "O", "O", "O", "O", "O", "O", "O", "O", "O", "O", "O", "O", "O", "O", "O", "O", "O", "O", "O", "O", "O", "O", "O", "O", "O", "O", "O", "O", "O", "O", "O", "Sc", "Sc", "Sc", "Sc", "Sc", "Sc", "Sc", "Sc", "Sc", "Sc", "Sc", "Sc", "Sc", "La", "La", "La", "La", "La", "La", "La", "La", "La", "La", "La", "La", "La"], "cell": [[5.733, 0.0, 0.0], [0.0, 5.733, 0.0], [0.0, 0.0, 48.225163]], "positions": [[1.154489, 1.711788, 47.778629], [1.154489, 1.711788, 7.520115], [1.154489, 1.711788, 15.486764], [4.020989, 1.154712, 8.413183], [4.020989, 1.154712, 16.379832], [1.712011, 4.578288, 47.778629], [1.712011, 4.578288, 7.520115], [1.712011, 4.578288, 15.486764], [4.578511, 4.021212, 8.413183], [4.578511, 4.021212, 16.379832], [0.614869, 0.233854, 1.991662], [0.614869, 0.233854, 9.958311], [0.614869, 0.233854, 17.92496], [2.251631, 3.100354, 1.991662], [2.251631, 3.100354, 9.958311], [2.251631, 3.100354, 17.92496], [1.154489, 1.711788, 4.429858], [1.154489, 1.711788, 12.396507], [1.154489, 1.711788, 20.363156], [4.020989, 1.154712, 3.53679], [4.020989, 1.154712, 11.503439], [4.020989, 1.154712, 19.470088], [1.712011, 4.578288, 4.429858], [1.712011, 4.578288, 12.396507], [1.712011, 4.578288, 20.363156], [4.578511, 4.021212, 3.53679], [4.578511, 4.021212, 11.503439], [4.578511, 4.021212, 19.470088], [5.118131, 5.499146, 5.974987], [5.118131, 5.499146, 13.941636], [3.481369, 2.632646, 5.974987], [3.481369, 2.632646, 13.941636], [3.481369, 2.632646, 21.908285], [-0.0, -0.0, 0.0], [-0.0, -0.0, 7.966649], [-0.0, -0.0, 15.933298], [2.8665, 2.8665, 7.966649], [2.8665, 2.8665, 15.933298], [-0.0, -0.0, 3.983324], [-0.0, -0.0, 11.949973], [-0.0, -0.0, 19.916622], [2.8665, 2.8665, 3.983324], [2.8665, 2.8665, 11.949973], [2.8665, 2.8665, 19.916622], [2.927434, 5.47299, 1.991662], [2.927434, 5.47299, 9.958311], [2.927434, 5.47299, 17.92496], [5.672066, 2.60649, 1.991662], [5.672066, 2.60649, 9.958311], [5.672066, 2.60649, 17.92496], [2.805566, 0.26001, 5.974987], [2.805566, 0.26001, 13.941636], [0.060934, 3.12651, 5.974987], [0.060934, 3.12651, 13.941636], [0.060934, 3.12651, 21.908285], [1.182107, 1.69116, 23.508959], [1.182107, 1.69116, 31.60646], [1.182107, 1.69116, 39.703961], [4.048607, 1.17534, 24.356361], [4.048607, 1.17534, 32.453862], [4.048607, 1.17534, 40.551363], [4.048607, 1.17534, 0.423701], [1.684393, 4.55766, 23.508959], [1.684393, 4.55766, 31.60646], [1.684393, 4.55766, 39.703961], [4.550893, 4.04184, 24.356361], [4.550893, 4.04184, 32.453862], [4.550893, 4.04184, 40.551363], [4.550893, 4.04184, 0.423701], [0.56364, 0.175148, 25.957035], [0.56364, 0.175148, 34.054536], [0.56364, 0.175148, 42.152037], [2.30286, 3.041648, 25.957035], [2.30286, 3.041648, 34.054536], [2.30286, 3.041648, 42.152037], [1.182107, 1.69116, 28.405112], [1.182107, 1.69116, 36.502613], [1.182107, 1.69116, 44.600114], [4.048607, 1.17534, 27.557709], [4.048607, 1.17534, 35.65521], [4.048607, 1.17534, 43.752711], [1.684393, 4.55766, 28.405112], [1.684393, 4.55766, 36.502613], [1.684393, 4.55766, 44.600114], [4.550893, 4.04184, 27.557709], [4.550893, 4.04184, 35.65521], [4.550893, 4.04184, 43.752711], [5.16936, 5.557852, 21.908285], [5.16936, 5.557852, 30.005786], [5.16936, 5.557852, 38.103287], [5.16936, 5.557852, 46.200788], [3.43014, 2.691352, 30.005786], [3.43014, 2.691352, 38.103287], [3.43014, 2.691352, 46.200788], [-0.0, -0.0, 23.93266], [-0.0, -0.0, 32.030161], [-0.0, -0.0, 40.127662], [2.8665, 2.8665, 23.93266], [2.8665, 2.8665, 32.030161], [2.8665, 2.8665, 40.127662], [2.8665, 2.8665, -0.0], [-0.0, -0.0, 27.981411], [-0.0, -0.0, 36.078912], [-0.0, -0.0, 44.176413], [2.8665, 2.8665, 27.981411], [2.8665, 2.8665, 36.078912], [2.8665, 2.8665, 44.176413], [2.921745, 5.503453, 25.957035], [2.921745, 5.503453, 34.054536], [2.921745, 5.503453, 42.152037], [5.677755, 2.636953, 25.957035], [5.677755, 2.636953, 34.054536], [5.677755, 2.636953, 42.152037], [2.811255, 0.229547, 21.908285], [2.811255, 0.229547, 30.005786], [2.811255, 0.229547, 38.103287], [2.811255, 0.229547, 46.200788], [0.055245, 3.096047, 30.005786], [0.055245, 3.096047, 38.103287], [0.055245, 3.096047, 46.200788]]}, "structure_after_relaxing_A": {"symbols": ["O", "O", "O", "O", "O", "O", "O", "O", "O", "O", "O", "O", "O", "O", "O", "O", "O", "O", "O", "O", "O", "O", "O", "O", "O", "O", "O", "O", "O", "O", "O", "O", "O", "Zr", "Zr", "Zr", "Zr", "Zr", "Zr", "Zr", "Zr", "Zr", "Zr", "Zr", "Ca", "Ca", "Ca", "Ca", "Ca", "Ca", "Ca", "Ca", "Ca", "Ca", "Ca", "O", "O", "O", "O", "O", "O", "O", "O", "O", "O", "O", "O", "O", "O", "O", "O", "O", "O", "O", "O", "O", "O", "O", "O", "O", "O", "O", "O", "O", "O", "O", "O", "O", "O", "O", "O", "O", "O", "O", "Sc", "Sc", "Sc", "Sc", "Sc", "Sc", "Sc", "Sc", "Sc", "Sc", "Sc", "Sc", "Sc", "La", "La", "La", "La", "La", "La", "La", "La", "La", "La", "La", "La", "La"], "cell": [[5.733, 0.0, 0.0], [0.0, 5.733, 0.0], [0.0, 0.0, 48.225163]], "positions": [[1.192654, 1.639358, 47.743069], [1.154489, 1.711788, 7.520115], [1.153308, 1.716213, 15.482348], [4.020989, 1.154712, 8.413183], [4.024979, 1.161448, 16.388745], [1.662463, 4.523312, 47.748909], [1.712011, 4.578288, 7.520115], [1.714443, 4.584074, 15.49255], [4.578511, 4.021212, 8.413183], [4.578133, 4.025639, 16.372501], [0.623938, 0.24759, 2.004252], [0.614869, 0.233854, 9.958311], [0.618233, 0.251801, 17.921674], [2.251456, 3.116241, 2.005303], [2.251631, 3.100354, 9.958311], [2.242421, 3.094841, 17.919558], [1.148156, 1.717777, 4.435279], [1.154489, 1.711788, 12.396507], [1.169019, 1.702, 20.403021], [4.020483, 1.15707, 3.527241], [4.020989, 1.154712, 11.503439], [4.007621, 1.140953, 19.503227], [1.705729, 4.585048, 4.438009], [1.712011, 4.578288, 12.396507], [1.727607, 4.593001, 20.330986], [4.579477, 4.031529, 3.530936], [4.578511, 4.021212, 11.503439], [4.558965, 4.041135, 19.424469], [5.111294, 5.502375, 5.97921], [5.118131, 5.499146, 13.941636], [3.480426, 2.633778, 5.977109], [3.481369, 2.632646, 13.941636], [3.466723, 2.703541, 21.899687], [-0.014688, -0.024231, 0.062207], [0.0, 0.0, 7.966649], [0.000647, 0.003308, 15.930255], [2.8665, 2.8665, 7.966649], [2.866118, 2.866605, 15.931309], [-0.005368, 0.006422, 4.000123], [0.0, 0.0, 11.949973], [-0.004512, -0.00741, 19.909414], [2.858922, 2.869821, 3.966377], [2.8665, 2.8665, 11.949973], [2.874906, 2.870489, 19.915949], [2.923146, 5.45776, 1.991766], [2.927434, 5.47299, 9.958311], [2.926333, 5.466878, 17.919774], [5.686754, 2.624077, 2.005499], [5.672066, 2.60649, 9.958311], [5.675699, 2.614164, 17.906511], [2.800833, 0.26705, 5.976202], [2.805566, 0.26001, 13.941636], [0.057308, 3.127386, 5.978135], [0.060934, 3.12651, 13.941636], [0.061828, 3.1039, 22.065507], [1.189848, 1.680132, 23.523001], [1.182107, 1.69116, 31.60646], [1.18047, 1.692706, 39.708691], [4.026799, 1.147848, 24.322421], [4.048607, 1.17534, 32.453862], [4.048475, 1.173397, 40.55133], [4.003371, 1.090076, 0.375072], [1.703764, 4.568699, 23.564875], [1.684393, 4.55766, 31.60646], [1.686499, 4.558653, 39.706971], [4.54664, 4.041615, 24.378779], [4.550893, 4.04184, 32.453862], [4.553278, 4.040335, 40.552067], [4.621785, 3.972316, 0.385749], [0.553054, 0.172848, 25.961986], [0.56364, 0.175148, 34.054536], [0.562339, 0.170736, 42.149184], [2.311261, 3.028692, 25.963355], [2.30286, 3.041648, 34.054536], [2.308007, 3.039714, 42.151198], [1.187324, 1.685486, 28.410585], [1.182107, 1.69116, 36.502613], [1.188844, 1.678261, 44.586058], [4.049879, 1.169682, 27.563312], [4.048607, 1.17534, 35.65521], [4.053546, 1.170389, 43.757176], [1.689499, 4.555395, 28.401672], [1.684393, 4.55766, 36.502613], [1.682209, 4.550655, 44.586275], [4.558459, 4.033381, 27.566222], [4.550893, 4.04184, 35.65521], [4.556344, 4.036668, 43.760465], [5.182389, 5.491144, 21.900034], [5.170726, 5.555933, 30.008539], [5.16936, 5.557852, 38.103287], [5.185324, 5.568698, 46.210875], [3.432037, 2.688999, 30.009605], [3.43014, 2.691352, 38.103287], [3.426578, 2.68886, 46.204672], [0.009107, -0.008839, 23.942456], [0.0, 0.0, 32.030161], [-0.000644, -0.000914, 40.124099], [2.860581, 2.869636, 23.938942], [2.8665, 2.8665, 32.030161], [2.868286, 2.865832, 40.127147], [2.874476, 2.847307, 0.051609], [0.000124, -0.001815, 27.984103], [0.0, 0.0, 36.078912], [0.005962, -0.008646, 44.163033], [2.872316, 2.860882, 27.985102], [2.8665, 2.8665, 36.078912], [2.869592, 2.864932, 44.181053], [2.919853, 5.494152, 25.967489], [2.921745, 5.503453, 34.054536], [2.921646, 5.501669, 42.151204], [5.685705, 2.636776, 25.947766], [5.677755, 2.636953, 34.054536], [5.683554, 2.635006, 42.148805], [2.818741, 0.242786, 22.040749], [2.81212, 0.228015, 30.005237], [2.811255, 0.229547, 38.103287], [2.807163, 0.234991, 46.191977], [0.056173, 3.094633, 30.001998], [0.055245, 3.096047, 38.103287], [0.049481, 3.07096, 46.185773]]}}, "run_times": ["r²SCAN relaxation of a strained layer in the DFT code, 4 runs (20 atoms): 41 to 75 s each on 16 vCPUs (AMD EPYC, Intel Xeon).", "r²SCAN bands and permittivity of a strained layer in the DFT code, 2 runs (20 atoms): 53 to 61 s each on 16 vCPUs (AMD EPYC).", "r²SCAN, HSE06, dielectric-dependent hybrid and spin–orbit levels of a strained layer in the DFT code, 2 runs (20 atoms): 133 to 217 s each on 16 vCPUs (AMD EPYC, Intel Xeon).", "r²SCAN relaxation of the superlattice (120 atoms): 282 s on 16 vCPUs (Intel Xeon)."]}